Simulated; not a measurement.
{"formula": "BaSr2Ti2O7", "space_group": "I4/mmm", "property": "Seebeck coefficient against doping and temperature", "of": {"carriers": "electrons"}, "method": {"name": "Boltzmann equation at a constant relaxation time, on HSE06's bands with spin–orbit coupling, as our own script fitted them to its levels and r²SCAN's", "program": "The DFT code and BoltzTraP2 26.3.1", "known_error": "In our only tests with gaps over 1 eV in r²SCAN, on three oxides and TiCoSb, whose gaps reach 2.2 eV, it fell short of all 14 measured coefficients, typically by a third. Our checks add no k-points between the lines that a note describes, so a value can occasionally be off by several times what they show, above all where many bands cross near an edge, as in a supercell."}, "notes": ["Each mass is that of one parabolic band with as many electrons and the same conductivity or Seebeck coefficient.", "While one sign of carrier conducts, the coefficient depends on how the relaxation time changes with energy, and not on its length. The second set of values has scattering in proportion to the density of states, which in doped crystals missed measurements by more, nearly always falling short, and sometimes had the wrong sign.", "The highest power factor is sought among the dopings of 10¹⁷ to 10²¹ per cm³ that give the coefficient the carriers' own sign, and leave the Fermi level within 0.5 eV of the gap.", "Doping only moves the Fermi level in the static crystal's bands, which is crude at 10²¹ per cm³. Phonon drag and polarons are left out, and whether the crystal can be so doped or so heated isn't calculated.", "The remaining notes are on the crystal's structure and ground state.", "The gap in r²SCAN is typically 20 to 30% too narrow, by our tests."], "caution": "Some of these results are doubtful; see the notes after them.", "structure": {"cell": {"a": 3.945, "c": 20.524}, "sites": [["Ba", "2a", 0, 0, 0], ["Sr", "4e", 0, 0, 0.1848], ["Ti", "4e", 0, 0, 0.3997], ["O", "2b", 0, 0, 0.5], ["O", "4e", 0, 0, 0.3057], ["O", "8g", 0, 0.5, 0.0999]], "relaxed_in": "r²SCAN", "starting_structure": "a calculated one, made by putting other elements into a structure from the Materials Project or the Crystallography Open Database and relaxing it with the learned potential PET-OMat"}, "values": {"net_doping_per_cm3": [1e+18, 1e+19, 1e+20, 1e+21], "seebeck_coefficient_microvolt_per_K": {"300 K": [-526, -329, -147, -26], "600 K": [-607, -409, -215, -51], "900 K": [-649, -450, -254, -76]}, "seebeck_coefficient_with_scattering_by_density_of_states_microvolt_per_K": {"300 K": [-490, -292, -110, -21], "600 K": [-575, -377, -189, -41], "900 K": [-622, -424, -231, -54]}, "seebeck_coefficient_by_axis_microvolt_per_K": {"a": {"300 K": [-526, -329, -147, -26], "600 K": [-607, -409, -215, -51], "900 K": [-648, -450, -254, -75]}, "c": {"300 K": [null, null, null, null], "600 K": [null, null, null, null], "900 K": [null, null, null, null]}}, "conductivity_over_relaxation_time_1e18_per_ohm_m_s": {"300 K": [0.043, 0.43, 4.3, 37], "600 K": [0.042, 0.42, 4.1, 37], "900 K": [0.04, 0.4, 4.0, 35]}, "conductivity_over_relaxation_time_by_axis_1e18_per_ohm_m_s": {"a": {"300 K": [0.065, 0.65, 6.4, 56], "600 K": [0.063, 0.62, 6.2, 55], "900 K": [0.06, 0.6, 6.0, 53]}, "c": {"300 K": [null, null, null, null], "600 K": [null, null, null, null], "900 K": [null, null, null, null]}}, "fermi_level_above_the_conduction_band_bottom_eV": {"300 K": [-0.1, -0.04, 0.04, 0.3], "600 K": [-0.25, -0.12, 0.01, 0.29], "900 K": [-0.41, -0.23, -0.04, 0.28]}, "conductivity_mass_in_electron_masses": {"300 K": [0.65, 0.65, 0.66, 0.76], "600 K": [0.68, 0.68, 0.68, 0.77], "900 K": [0.7, 0.7, 0.71, 0.8]}, "seebeck_mass_in_electron_masses": {"300 K": [1.3, 1.3, 1.3, 0.85], "600 K": [1.2, 1.2, 1.2, 0.86], "900 K": [1.1, 1.1, 1.1, 0.87]}, "highest_power_factor_over_relaxation_time_1e10_W_per_m_K2_s": {"300 K": 9.3, "600 K": 21, "900 K": 31}, "doping_at_that_power_factor_per_cm3": {"300 K": 1e+20, "600 K": 2e+20, "900 K": 3e+20}, "seebeck_coefficient_at_that_power_factor_microvolt_per_K": {"300 K": -134, "600 K": -160, "900 K": -165}, "gap_of_these_bands_eV": 3.34}, "ground_state": {"method": "r²SCAN", "program": "dft", "energy_above_hull_meV_per_atom": 3, "magnetic_order": "none"}, "notes_on_the_results": {"notes": ["The bands are r²SCAN's, corrected by a fit to HSE06's own levels at 44 k-points. Near the edges the fit misses a point that is left out of it by about 2 meV, on average.", "The bands have a gap of 3.34 eV, against a gap of 2.26 eV in r²SCAN with spin–orbit coupling.", "Within 0.3 eV of their bottom, the conduction bands have minima at Γ (one valley) and at the zone-boundary point k = (0, 0, 1) (one valley, 0.06 eV higher). Here k is in the reciprocal axes of the conventional cell. Valleys with a barrier of under 15 meV between them count as one. Where two bands cross, the interpolation can make the crossing look like a valley.", "The sums count the calculated bands' states within 1.2 eV of the band edges, with BoltzTraP2's limit on the Fermi function's argument (fd._FD_XMAX) set to 60. For the second set, our script finds the mean squared velocity at each energy in bins of 0.005 meV, on up to eight randomly shifted k-meshes.", "BoltzTraP2 interpolated the bands from 413 k-points that symmetry leaves distinct, and misses further points near the edges by about 1 meV. The crystal's lattice planes lie up to 10.3 Å apart, so each k-point near a band edge was put on a line of 16 across the zone, at right angles to those planes. As a check, the sums were repeated with lines of half as many, and with a Fourier series that is smoother from one line to the next, each time with other random shifts. That changes the given tables of Seebeck coefficients and conductivities by 2% or less, with a coefficient's size taken as at least 86 μV/K and at most 500. The values along an axis are null wherever it conducts under 2% as well as the best, since the fit's errors of a few meV can exceed the bands' own dispersion along it.", "The values without an axis are for grains of all orientations side by side. It can conduct under 5% as well along c as it does at best, so the coefficient there is of little use."]}, "run_times": {"this_property": ["r²SCAN+SOC single point with band energies, 3 runs (12 atoms, 64 k-points): from 12 s (bands at 35 k-points) to 23 s (bands at 92 k-points) on 16 vCPUs (Intel Xeon), summing to 50 s.", "r²SCAN+SOC single point with band energies (12 atoms, 64 k-points, bands at 6 k-points): 20 s on 4 vCPUs (Intel Xeon).", "Gaussian-process model of a hybrid's correction to the bands, 3 runs: 1 to 2 s each on 4 vCPUs (Intel Xeon), summing to 4 s.", "HSE06+SOC single point with band energies, 2 runs (12 atoms, 25 k-points, light settings): 37 s (bands at 21 k-points) and 88 s (bands at 17 k-points) on 16 vCPUs.", "r²SCAN+SOC single point with band energies, 3 runs (12 atoms, 64 k-points, bands at 97 k-points): 39 to 42 s each on 16 vCPUs (Intel Xeon), summing to 2.0 min.", "BoltzTraP2, band interpolation and Boltzmann transport, 3 runs (12 atoms, 12 bands): from 19 s to 25 s (both of those: 413 irreducible k-points) on 4 vCPUs (Intel Xeon), summing to 65 s.", "BoltzTraP2, band interpolation and search for valleys (12 atoms, 12 bands, 128 irreducible k-points): 4 s on 4 vCPUs (Intel Xeon).", "Together these used 85 vCPU-minutes."]}}